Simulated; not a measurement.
{"formula": "CsGaThS4", "space_group": "P2_1/m", "property": "band gap", "method": {"name": "HSE06, without phonons or spin–orbit coupling, but for the values that name the coupling", "program": "dft", "known_error": "In our tests on 150 semiconductors to which it gave 1 to 4 eV, HSE06 missed the measured gap by 0.3 eV on average, and was up to about 1 eV too narrow in ionic ones."}, "notes": ["HSE06's band edges were sought on its k-mesh, at points where the ground state's bands lie at or near their edges, and where its own levels pointed to a narrower gap. So a place that symmetry doesn't fix is usually taken from those bands, and is only rough.", "The change that spin–orbit coupling makes to the gap is from HSE06 made self-consistent with it.", "Coordinates of k are in the reciprocal axes of the conventional cell."], "values": {"band_gap_eV": 3.05, "gap_type": "indirect", "valence_top_at": "Γ", "conduction_bottom_at": "near k = (0.47, 0, −0.2)", "least_direct_gap_eV": 3.28, "least_direct_gap_at": "near k = (0.39, 0, −0.12)", "band_gap_with_spin_orbit_eV": 3.05, "least_direct_gap_with_spin_orbit_eV": 3.28}, "structure": {"cell": {"a": 6.514, "b": 6.687, "c": 9.436, "beta": 109.55}, "sites": [["Cs", "2e", 0.2463, 0.25, 0.4428], ["Ga", "2e", 0.715, 0.25, 0.8304], ["Th", "2e", 0.2653, 0.25, 0.9479], ["S", "2e", 0.9132, 0.25, 0.6785], ["S", "2e", 0.9357, 0.25, 0.0743], ["S", "4f", 0.4793, 0.5095, 0.802]], "relaxed_in": "r²SCAN+rVV10", "starting_structure": "a calculated one from the Alexandria database"}, "ground_state": {"method": "r²SCAN+rVV10", "program": "dft", "energy_above_hull_meV_per_atom": 43, "band_gap_eV": 2.56, "band_gap_with_spin_orbit_eV": 2.56, "magnetic_order": "none"}, "run_times": {"this_property": ["HSE06 single point with band energies, 2 runs (14 atoms): 17 s (12 k-points, bands at 2 k-points) and 26 s (24 k-points, bands at 5 k-points) on 16 vCPUs (Intel Xeon).", "HSE06+SOC single point with band energies (14 atoms, 12 k-points, bands at 2 k-points): 3.1 min on 16 vCPUs (Intel Xeon).", "Together these used 61 vCPU-minutes."]}}